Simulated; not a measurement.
{"formula": "Ba3Lu2Zn5O11", "space_group": "F-43m", "property": "band gap", "method": {"name": "HSE06, without phonons or spin–orbit coupling, but for the values that name the coupling", "program": "dft", "known_error": "In our tests on 31 oxides and halides of Zn, Cd, Ga, In, Ge, Sn or Sb, HSE06's gap was nearly always narrower than the measured one, by 0.55 eV on average."}, "notes": ["The change that spin–orbit coupling makes to the gap is from HSE06 made self-consistent with it."], "values": {"band_gap_eV": 3.94, "gap_type": "direct", "valence_top_at": "Γ", "conduction_bottom_at": "Γ", "least_direct_gap_eV": 3.94, "band_gap_with_spin_orbit_eV": 3.92, "least_direct_gap_with_spin_orbit_eV": 3.92}, "structure": {"cell": {"a": 13.452}, "sites": [["Ba", "24f", 0.2057, 0, 0], ["Lu", "16e", 0.3362, 0.3362, 0.3362], ["Zn", "16e", 0.5835, 0.5835, 0.5835], ["Zn", "24g", 0.5833, 0.25, 0.25], ["O", "4a", 0, 0, 0], ["O", "4b", 0.5, 0.5, 0.5], ["O", "16e", 0.169, 0.169, 0.169], ["O", "16e", 0.8416, 0.8416, 0.8416], ["O", "48h", 0.1659, 0.1659, 0.4996]], "relaxed_in": "r²SCAN", "starting_structure": "a measured one from the Crystallography Open Database"}, "ground_state": {"method": "r²SCAN", "program": "dft", "energy_above_hull_meV_per_atom": 0, "band_gap_eV": 2.72, "magnetic_order": "none"}, "run_times": {"this_property": ["HSE06 single point with band energies (42 atoms, 16 k-points, bands at 2 k-points): 61 s on 32 vCPUs (AMD EPYC).", "r²SCAN+SOC single point with band energies (42 atoms, 2×2×2 k-mesh, with a search for the band edges over many further k-points): 24 s on 16 vCPUs (AMD EPYC).", "HSE06+SOC single point (42 atoms, 16 k-points): 5.5 min on 32 vCPUs (AMD EPYC).", "Together these used 3.6 vCPU-hours."]}}